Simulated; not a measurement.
{"title": "BH₃(g) → BH₂* + H*, at the two atoms of one dimer (bare Si and bare Si) on Si(001)-2×1, with one C atom just under the site", "sort": "dissociative adsorption", "process": "epitaxy on Si from the vapour, or its doping, pretreatment or contamination", "equation": "BH₃(g) → BH₂* + H*", "surface": "Si(001)-2×1, with one C atom just under the site: rows of dimers, eight to a cell. It is clean. The site is the two atoms of one dimer (Si and Si), which are bare. In the equation, * marks a group on the surface.", "molecules": ["borane"], "series": [{"series": "dissociative adsorption, as a guest atom changes (reaction: BH₃(g) → BH₂* + H*; crystal: Si; face: (001)-2×1; cover of the other sites: none; at the two atoms of one dimer (bare Si and bare Si))", "what_changes": "a guest atom", "here": "with one C atom just under the site"}, {"series": "dissociative adsorption, as the reaction changes (crystal: Si; face: (001)-2×1; cover of the other sites: none; a guest atom: with one C atom just under the site; at the two atoms of one dimer (bare Si and bare Si))", "what_changes": "the reaction", "here": "BH₃(g) → BH₂* + H*"}], "method": {"slab": "The slab has 7 atomic layers, and was built at the bulk's r²SCAN+rVV10 lattice constants. Its lowest two layers are held, as is the underside's ending of H. The top's reconstruction and cover were chosen, and weren't tested against others. For this record DFT relaxed all but the 64 held atoms of the slab's 144 (Si₁₁₁CH₃₂), in a periodic cell of 15.37 by 15.37 Å at 90° (2.36 nm²) that is 25 Å high.", "dft": "Plane-wave PAW DFT in our DFT code, with a cutoff of 510 eV (around which the plane waves fade out), the single k-point (0.25, 0.25), Gaussian smearing of 0.02 eV and a dipole correction. Each gas is one molecule in a box, at the same cutoff. Structures were converged on r²SCAN+rVV10's own forces, to 0.03 eV/Å unless a doubt says otherwise, by our optimiser, in which a learned potential only chooses the next point. Each energy is then a single point with a search for lower electronic states, magnetic ones included. The values in HSE06-D3(BJ), rev-vdW-DF2 and RPBE are such single points on r²SCAN+rVV10's structures, and not those methods' own minima or saddles. RPBE has no dispersion term, so can put a state that dispersion binds, as it does a large adsorbed molecule, far too high.", "search": "Paths were searched with the potential PET-MAD (PET-MAD-S 1.6, learned from r²SCAN without spin), with D3(BJ) added. From 2 choices of reacting atoms it relaxed 212 poses with the bonds half made, tried to climb from 24 of them to saddles, and drove the bonds from 20 other starts, and found 20 paths, repeats included. Some of those tries were on this slab with its other bare atoms of group IV capped by H, since the potential can let them catch the fragments. A saddle from there was only a first guess on the bare slab. 4 of the lowest paths were then tried in DFT. The record gives one that runs downhill from the gas if there is one, and otherwise the lowest, preferring those without side reactions. Each saddle has a negative curvature in DFT, and was followed down on both sides. A lower path, or another reaction altogether, may exist. Any barrier between the gas and the path's start wasn't searched for in DFT.", "zero_point_terms": "They are harmonic, from the vibrations of 11 atoms at and around the reacting bonds, with all the others held. Each is for r²SCAN+rVV10's own states, and needn't suit a method whose value is between others. ", "warnings": "The optimiser's points go through the program's interface for dynamics, which can warn of a trajectory's energy whenever the search jumps to an unrelated structure. A real change of electronic state at a given structure shows against its single point, and is then listed as a doubt."}, "known_errors": ["This sort of step missed our check against measurements. Against 3 measured activation energies of hydrides' and HCl's sticking on Si(001) and Ge(001), with zero-point terms added and the lowest of our mechanisms for each, r²SCAN+rVV10 was off by 0.33 eV on average (98% of their mean size), and too low in each. On the same structures the error was 0.26 eV (77%) in HSE06-D3(BJ), 0.21 eV (62%) in rev-vdW-DF2, 0.19 eV (57%) in RPBE. An apparent activation energy of sticking is only a rough measure of the saddle's energy from the gas.", "In 94 random steps of this kind, a second search with two to four times the tries found a path more than 0.1 eV lower, or one with no barrier, in 6, where barriers averaged 1.0 eV. Six slower ones hadn't ended, and neither search can find a mechanism that wasn't among its routes.", "On our structures, mostly of non-metals, VASP's single points repeated 133 of r²SCAN+rVV10's barriers to 0.008 eV on average (1% of their mean size), and 159 reaction energies to 0.012 eV (1%). A finer k-mesh moved such values by under 0.01 eV on average (under 1%), and by 0.17 eV at most.", "Energies are electronic ones, extrapolated to no smearing, with no zero-point, thermal or entropy terms and no spin–orbit coupling. They hold for this slab and coverage, and the slab's size wasn't varied for this case."], "doubts": ["Some of these results are doubtful; see the notes after them."], "reacting_bonds": {"site_and_mechanism": "BH₂ goes to a surface Si atom and H to the other", "bonds_to_form": ["B145–Si12", "H146–Si11"], "bonds_to_break": ["B145–H146"]}, "outcome": "One saddle was found on the path.", "values": [{"quantity": "barrier", "definition": "The energy of the saddle less that of the adsorbed complex. The path itself starts 0.07 eV above the latter, and no barrier between those two was calculated.", "eV": {"r²SCAN+rVV10": 0.13, "HSE06-D3(BJ)": 0.18, "rev-vdW-DF2": 0.19, "RPBE": 0.14}, "agreement": "The slab's 3 methods with dispersion span 0.06 eV, or 46% of r²SCAN+rVV10's value.", "zero_point_term_to_add_eV": {"r²SCAN+rVV10": -0.02}}, {"quantity": "saddle's energy from the gas", "definition": "The energy of the saddle less that of the reactants apart. It's negative where the saddle lies below the gas's level.", "eV": {"r²SCAN+rVV10": -2.19, "HSE06-D3(BJ)": -2.23, "rev-vdW-DF2": -1.98, "RPBE": -1.66}, "agreement": "The slab's 3 methods with dispersion agree on the sign, and span 0.25 eV, or 11% of r²SCAN+rVV10's value. RPBE, without dispersion, has the same sign as r²SCAN+rVV10.", "zero_point_term_to_add_eV": {"r²SCAN+rVV10": 0.07}}, {"quantity": "reverse barrier", "definition": "The energy of the saddle less that of the path's end.", "eV": {"r²SCAN+rVV10": 0.09, "HSE06-D3(BJ)": 0.07, "rev-vdW-DF2": 0.1, "RPBE": 0.1}, "agreement": "The slab's 3 methods with dispersion span 0.03 eV.", "zero_point_term_to_add_eV": {"r²SCAN+rVV10": -0.01}}, {"quantity": "adsorption energy", "definition": "The energy of the adsorbed complex less that of the reactants apart. It's negative where the gas binds, before it reacts. Only places near the reacting sites were searched.", "eV": {"r²SCAN+rVV10": -2.33, "HSE06-D3(BJ)": -2.41, "rev-vdW-DF2": -2.17, "RPBE": -1.8}, "agreement": "The slab's 3 methods with dispersion agree on the sign, and span 0.24 eV, or 10% of r²SCAN+rVV10's value. RPBE, without dispersion, has the same sign as r²SCAN+rVV10.", "zero_point_term_to_add_eV": {"r²SCAN+rVV10": 0.09}}, {"quantity": "reaction energy", "definition": "The energy of the path's end less that of the reactants apart. It's negative where the step releases energy. The product is the minimum in which this path ends, and may not be the lowest.", "eV": {"r²SCAN+rVV10": -2.28, "HSE06-D3(BJ)": -2.3, "rev-vdW-DF2": -2.08, "RPBE": -1.76}, "agreement": "The slab's 3 methods with dispersion agree on the sign, and span 0.22 eV, or 10% of r²SCAN+rVV10's value. RPBE, without dispersion, has the same sign as r²SCAN+rVV10.", "zero_point_term_to_add_eV": {"r²SCAN+rVV10": 0.08}}, {"quantity": "reaction energy to the lowest product found", "definition": "The same equation's energy, to the lowest product of a separate search over sites and conformers, which was built by rule and relaxed by DFT. No path to that product was calculated. This case's series take this value. Its route or site, before it relaxed: BH₂ goes to a surface Si atom and H to the other. In it Si11 is bonded to H146, C23, Si27 and Si12; Si12 is bonded to B145, Si24, Si11 and Si28; B145 is bonded to H147, H148, Si12, Si28 and Si16; H146 is bonded to Si11.", "eV": {"r²SCAN+rVV10": -2.54, "HSE06-D3(BJ)": -2.49, "rev-vdW-DF2": -2.31, "RPBE": -1.91}, "agreement": "The slab's 3 methods with dispersion agree on the sign, and span 0.23 eV, or 9% of r²SCAN+rVV10's value. RPBE, without dispersion, has the same sign as r²SCAN+rVV10."}], "rate_constants": {"about": "log₁₀ of rates in s⁻¹ over one saddle at one site, by harmonic transition-state theory. Each takes its method's energies, and r²SCAN+rVV10's quantum vibrations of the atoms that the zero-point terms cover, with those under 50 cm⁻¹ raised to that. The spread is that of the methods with dispersion. It isn't the whole error, since tunnelling, other paths, anharmonic motion and the other atoms' entropy are left out. None is given where a barrier is too low for the theory, or from a molecule that the method binds by under 3kT. They haven't been checked against measurements, and aren't rates of growth or etching.", "tables": [{"of": "From the adsorbed complex over the saddle. The molecule can desorb instead, so this doesn't rank gases by how readily they react. ", "rates": [{"celsius": 400, "log10_per_second": {"r²SCAN+rVV10": 11.9, "HSE06-D3(BJ)": 11.5, "rev-vdW-DF2": 11.4, "RPBE": 11.8}, "spread_in_decades": 0.5}, {"celsius": 600, "log10_per_second": {"r²SCAN+rVV10": 12.1, "HSE06-D3(BJ)": 11.8, "rev-vdW-DF2": 11.7, "RPBE": 12.0}, "spread_in_decades": 0.4}, {"celsius": 800, "log10_per_second": {"r²SCAN+rVV10": 12.2, "HSE06-D3(BJ)": 12.0, "rev-vdW-DF2": 11.9, "RPBE": 12.2}, "spread_in_decades": 0.3}, {"celsius": 1000, "log10_per_second": {"r²SCAN+rVV10": 12.3, "HSE06-D3(BJ)": 12.1, "rev-vdW-DF2": 12.1, "RPBE": 12.3}, "spread_in_decades": 0.2}]}, {"of": "Backwards from the path's end over the saddle.", "rates": [{"celsius": 400, "log10_per_second": {"r²SCAN+rVV10": 11.7, "HSE06-D3(BJ)": 11.9, "rev-vdW-DF2": 11.6, "RPBE": 11.6}, "spread_in_decades": 0.3}, {"celsius": 600, "log10_per_second": {"r²SCAN+rVV10": 11.9, "HSE06-D3(BJ)": 12.0, "rev-vdW-DF2": 11.8, "RPBE": 11.8}, "spread_in_decades": 0.2}, {"celsius": 800, "log10_per_second": {"r²SCAN+rVV10": 11.9, "HSE06-D3(BJ)": 12.0, "rev-vdW-DF2": 11.9, "RPBE": 11.9}, "spread_in_decades": 0.1}, {"celsius": 1000, "log10_per_second": {"r²SCAN+rVV10": 12.0, "HSE06-D3(BJ)": 12.1, "rev-vdW-DF2": 11.9, "RPBE": 12.0}, "spread_in_decades": 0.2}]}]}, "notes": ["HSE06-D3(BJ)'s values are less sure, since the program warned of the surface before the step, the saddle, the path's end and the adsorbed complex (dispersion reference change)."], "states": {"about": "All of these are r²SCAN+rVV10's, unless a key names another method. An atom's number is its place in the cell, and a bonded neighbour is any atom within about 1.3 times the sum of the covalent radii, which at a saddle can be a mere contact. Energies count from the surface before the step, with any arriving gas far away. An imaginary wavenumber is from DFT's curvature along a direction that the optimiser's model gave, so its size is a lower limit. Stiff vibrations are the harmonic ones above 1300 cm⁻¹, of the atoms around the reacting bonds alone. Bader's charges are left out where their basins were doubtful, and on a slab with covalent bonds between like atoms, where their signs can mislead. Löwdin's are on another scale, and are too positive by the electrons that their orbitals miss, as their mean shows. A slab's gap and edges are those of the whole thin slab at its k-points, surface states and underside included, so they aren't the material's own. Those points omit Γ, so they can overstate even the slab's gap, and serve only to compare states. Where a molecule has no bound empty level, its LUMO is a state of its box. The dipole is the whole cell's, and is positive where its positive end is on top.", "in_order": [{"state": "the surface before the step", "is": "a minimum", "bonded_neighbours_Å": {"Si11": "C23 1.93, Si12 2.30, Si27 2.37", "Si12": "Si11 2.30, Si24 2.35, Si28 2.38"}, "loewdin_charges_e": {"Si11": 0.48, "Si12": -0.1, "mean of all atoms": 0.04}, "gap_eV": {"r²SCAN+rVV10": 0.5, "HSE06-D3(BJ)": 0.83}, "band_edges_from_the_vacuum_eV": {"r²SCAN+rVV10": {"highest_filled": -5.21, "lowest_empty": -4.71}, "HSE06-D3(BJ)": {"highest_filled": -5.34, "lowest_empty": -4.51}}, "dipole_e_Å": -0.33}, {"state": "the arriving gas", "is": "a molecule of BH₃", "lengths_Å": {"B145–H146": 1.19}, "stiff_vibrations_per_cm": [2560, 2691, 2692], "bonded_neighbours_Å": {"B145": "H147 1.19, H148 1.19, H146 1.19", "H146": "B145 1.19"}, "loewdin_charges_e": {"B145": 0.02, "H146": 0.06, "mean of all atoms": 0.05}, "homo_lumo_gap_eV": {"r²SCAN+rVV10": 6.27, "HSE06-D3(BJ)": 7.17}}, {"state": "the adsorbed complex", "is": "a minimum off the path, the lowest that was found with the gas whole, which may lie at another site", "energy_eV": -2.33, "lengths_Å": {"B145–H146": 1.21, "B145–Si11": 2.03, "H148–Si7": 1.62}, "stiff_vibrations_per_cm": [1686, 2491, 2616], "bonded_neighbours_Å": {"Si7": "H148 1.62, C23 1.95, Si19 2.44, Si8 2.45", "Si11": "C23 1.96, B145 2.03, Si12 2.42, Si27 2.44", "B145": "H147 1.19, H146 1.21, H148 1.42, Si11 2.03", "H146": "B145 1.21", "H148": "B145 1.42, Si7 1.62"}, "loewdin_charges_e": {"Si7": 0.54, "Si11": 0.47, "B145": -0.43, "H146": 0.06, "H148": 0.02, "mean of all atoms": 0.04}, "gap_eV": {"r²SCAN+rVV10": 0.48, "HSE06-D3(BJ)": 0.82}, "dipole_e_Å": -0.38, "other_bonds_since_the_reactants": "Si7–H148 and Si11–B145 formed"}, {"state": "the path's start", "is": "a minimum", "energy_eV": -2.25, "lengths_Å": {"B145–Si12": 2.05, "H146–Si11": 1.61, "B145–H146": 1.42}, "other_bonds_since_the_reactants": "Si11–B145 formed"}, {"state": "the saddle", "is": "a saddle", "energy_eV": -2.19, "lengths_Å": {"B145–Si12": 1.99, "H146–Si11": 1.53, "B145–H146": 1.83}, "angles_deg": {"H146–B145–Si12": 105, "B145–H146–Si11": 91}, "imaginary_wavenumber_per_cm": 331, "stiff_vibrations_per_cm": [1986, 2554, 2649], "bonded_neighbours_Å": {"Si11": "H146 1.53, C23 1.95, Si27 2.39, Si12 2.41, B145 2.41", "Si12": "B145 1.99, Si24 2.34, Si28 2.37, Si11 2.41", "B145": "H148 1.19, H147 1.20, Si12 1.99, Si11 2.41", "H146": "Si11 1.53"}, "loewdin_charges_e": {"Si11": 0.49, "Si12": 0.17, "B145": -0.36, "H146": 0.02, "mean of all atoms": 0.04}, "gap_eV": {"r²SCAN+rVV10": 0.58, "HSE06-D3(BJ)": 0.95}, "dipole_e_Å": -0.36}, {"state": "the path's end", "is": "a minimum", "energy_eV": -2.28, "lengths_Å": {"B145–Si12": 1.94, "H146–Si11": 1.49, "B145–H146": 2.57}, "stiff_vibrations_per_cm": [2146, 2562, 2650], "bonded_neighbours_Å": {"Si11": "H146 1.49, C23 1.96, Si27 2.40, Si12 2.53", "Si12": "B145 1.94, Si24 2.34, Si28 2.37, Si11 2.53", "B145": "H148 1.19, H147 1.20, Si12 1.94", "H146": "Si11 1.49"}, "loewdin_charges_e": {"Si11": 0.47, "Si12": 0.22, "B145": -0.32, "H146": -0.04, "mean of all atoms": 0.04}, "gap_eV": {"r²SCAN+rVV10": 0.59, "HSE06-D3(BJ)": 0.96}, "dipole_e_Å": -0.36}]}, "structures": {"about": "Positions in Å of the reacting groups and the atoms that hold them, with the vacuum along +z. The slab is periodic in its plane, so two bonded atoms may be printed a cell apart. The minima and saddles are r²SCAN+rVV10's.", "the path's start": "Si11 8.48 7.36 14.39; Si12 10.76 7.62 14.88; C23 7.94 5.73 13.48; Si24 11.40 5.69 13.72; Si27 7.74 9.51 13.71; Si28 11.35 9.64 13.82; B145 9.44 7.39 16.43; H146 8.12 7.22 15.95; H147 9.21 8.38 17.05; H148 9.54 6.34 17.00", "the saddle": "Si11 8.40 7.33 14.49; Si12 10.76 7.62 14.89; C23 7.94 5.73 13.48; Si24 11.39 5.69 13.72; Si27 7.76 9.49 13.71; Si28 11.35 9.65 13.82; B145 9.67 7.42 16.55; H146 7.96 7.19 15.95; H147 9.29 8.40 17.12; H148 9.63 6.35 17.08", "the path's end": "Si11 8.30 7.29 14.61; Si12 10.79 7.62 14.92; C23 7.94 5.73 13.48; Si24 11.38 5.70 13.72; Si27 7.77 9.46 13.71; Si28 11.35 9.64 13.81; B145 9.94 7.46 16.65; H146 7.51 7.14 15.87; H147 9.47 8.42 17.19; H148 9.80 6.38 17.14"}, "notes_on_the_results": {"doubts": ["The program warned of the lowest product in HSE06-D3(BJ) (dispersion reference change)."]}, "run_times": ["relaxations with the learned potential PET-MAD and D3(BJ) (144 atoms): 45 s on 8 vCPUs (Intel Xeon).", "r²SCAN+rVV10 relaxation in our DFT code, with the learned potential PET-MAD choosing the steps, 9 runs (144 to 148 atoms): 67 to 450 s each on 16 vCPUs (AMD EPYC).", "r²SCAN+rVV10 single point in our DFT code, with a search for lower electronic states, 12 runs (144 to 148 atoms): 125 to 580 s each on 16 vCPUs (AMD EPYC, Intel Xeon, Intel Xeon 6975P-C).", "search for the step's paths with the learned potential PET-MAD and D3(BJ), 2 runs (148 to 162 atoms): 1,773 to 4,123 s each on 16 vCPUs (AMD EPYC).", "r²SCAN+rVV10 relaxation of a molecule in our DFT code, with the learned potential PET-MAD choosing the steps (4 atoms): 18 s on 8 vCPUs (AMD EPYC).", "r²SCAN+rVV10 single point of a molecule in our DFT code, with a search for lower electronic states (4 atoms): 20 s on 8 vCPUs (AMD EPYC).", "r²SCAN+rVV10 search for saddles and their ends in our DFT code, with the learned potential PET-MAD choosing the steps (148 atoms): 1,364 s on 16 vCPUs (Intel Xeon).", "search for the lowest product with the learned potential PET-MAD and D3(BJ) (148 atoms): 306 s on 16 vCPUs (Intel Xeon).", "rev-vdW-DF2 single point in our DFT code, with a search for lower electronic states, 2 runs (144 to 148 atoms): 65 to 93 s each on 16 vCPUs (AMD EPYC).", "RPBE single point in our DFT code, with a search for lower electronic states, 2 runs (144 to 148 atoms): 73 to 104 s each on 16 vCPUs (AMD EPYC).", "HSE06-D3(BJ) single point in our DFT code, with a search for lower electronic states (148 atoms): 34 s on one H100.", "rev-vdW-DF2 single point of a molecule in our DFT code, with a search for lower electronic states (4 atoms): 9 s on 8 vCPUs (AMD EPYC).", "RPBE single point of a molecule in our DFT code, with a search for lower electronic states (4 atoms): 6 s on 8 vCPUs (AMD EPYC).", "HSE06-D3(BJ) single point of a molecule in our DFT code, with a search for lower electronic states (4 atoms): 12 s on 8 vCPUs (AMD EPYC).", "HSE06-D3(BJ) single point in our DFT code, with a search for lower electronic states (144 atoms): 19 s on one H200.", "rev-vdW-DF2 single points on 3 structures in our DFT code, with a search for lower electronic states (148 atoms): 292 s on 16 vCPUs (AMD EPYC).", "RPBE single points on 3 structures in our DFT code, with a search for lower electronic states (148 atoms): 294 s on 16 vCPUs (AMD EPYC).", "HSE06-D3(BJ) single points on 3 structures in our DFT code, with a search for lower electronic states (148 atoms): 79 s on one H100.", "r²SCAN+rVV10 force constants by finite differences in our DFT code, 4 runs (144 to 148 atoms): 506 to 1,190 s each on 16 vCPUs (AMD EPYC, Intel Xeon).", "r²SCAN+rVV10 force constants by finite differences in our DFT code (4 atoms): 39 s on 8 vCPUs (AMD EPYC)."]}